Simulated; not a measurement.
{"formula": "RbNdMo2O8", "space_group": "Pbcn", "property": "point defect", "of": {"defect": "Nb on Mo's site"}, "method": {"name": "r²SCAN supercell at one k-point, searched from several starting structures in PBEsol, relaxed in VASP, given its energies by single points in our DFT code, corrected for its size, and set against HSE06's band edges", "program": "VASP 6.6.1 for the supercells' structures, with our DFT code for their energies, our DFT code for the band edges and the permittivity, and pydefect 0.10.1 for the correction", "known_error": "Twenty-four acceptors' levels were 0.26 eV from measured ones on average, and mostly too deep; formation energies were 0.5 eV off for Schottky and Frenkel pairs, nearly all in halides, and a like calculation of neutral oxygen vacancies was 0.8 eV off. All those tests but the oxygen vacancies' had VASP's energies for the supercells, and not our DFT code's. The cells weren't relaxed again in our DFT code, which would usually change the energies only slightly. A capture's relaxation and emission peak are more sensitive to that."}, "notes": ["Charges from +1 to −1 were calculated, in a supercell of 96 atoms whose images lie 9.8 Å apart. There, at one mean-value k-point, away from Γ, VASP relaxed ten defect structures with PBEsol, and then, with r²SCAN, the best at each charge that the defect held. A relaxation stops, often at its first step in the second functional, once it is predicted to gain under 4 meV more in the first or 8 meV in the second, and that gain is counted. One that runs out of steps may have up to 50 meV left. The size correction (after Kumagai and Oba) uses a static permittivity taken as 6.3 to 10.4 by axis. In our DFT code's perturbation theory with r²SCAN a polar vibration is too near zero in frequency to fix the permittivity, and that vibration is taken as real and very soft.", "Aligned by the mean electrostatic potential, HSE06's valence-band top lies 0.70 eV below r²SCAN's, and its conduction-band bottom 0.36 eV above r²SCAN's, whose gap is 4.07 eV with the supercell's settings. The 4f electrons of Nd are held in the core, so any band edge, level or trapping that they would bring is left out. Unless it is said below, a deep level stays put while those edges move, so its depth changes by that edge's shift.", "This Nb has no valence electron left to give once the defect's charge is −1, so at +1 the further holes are on the host's atoms. Only the nearest neighbours are listed, so longer bonds may be left out. In such a compound of Mo, HSE06's gap may be too wide as well as too narrow, and the levels' depths err with it. The edges' error also passes into the formation energies of charged states, and of those with a shallow or localised carrier.", "The remaining notes are on the crystal's structure and ground state.", "Nd is calculated as trivalent, with its 4f electrons held in the core, so their moment and levels are left out. Its PAW file is pslibrary's, regenerated with an added f projector that was set by agreement with VASP.", "The gap in r²SCAN is usually too narrow, but the 4f levels that are left out, above all Pr's and Tb's, can really lie inside a wide gap, and make the real one narrower still."], "caution": "Some of these results are doubtful; see the notes after them.", "values": {"host_band_gap_eV": 5.13, "stable_charges": [1, -1], "transition_levels": [{"charges": "+1/-1", "above_valence_band_eV": 1.56, "below_conduction_band_eV": 3.57}], "formation_energy_with_fermi_level_at_valence_band_top_eV": {"+1": null, "0": 2.39, "-1": 3.85}, "formation_energy_with_fermi_level_in_mid_gap_eV": 1.28, "growth_for_these_energies": {"favours_the_defect": "most", "chemical_potentials_from_elements_at_0_K_eV": {"Nb": -7.48, "Mo": -5.55}, "in_equilibrium_with": ["O₂ gas at 1000 K and 1 bar", "solid Rb₂MoO₄ from the Materials Project", "solid NdNbO₄ from the Materials Project", "solid RbNb₃O₈ (structure by analogy)"]}, "capture_of_a_carrier": {"charge_before": 0, "captures": "electron", "zero_phonon_line_eV": 3.68, "relaxation_energy_eV": null, "mean_phonon_energy_meV": null, "huang_rhys_factor": null, "classical_barrier_to_nonradiative_capture_eV": null, "emission_peak_if_radiative_eV": null, "emission_width_at_300_K_eV": null}}, "structure": {"cell": {"a": 5.184, "b": 19.056, "c": 8.261}, "sites": [["Rb", "4c", 0, 0.2299, 0.25], ["Nd", "4c", 0, 0.9933, 0.25], ["Mo", "8d", 0.0197, 0.3995, 0.5158], ["O", "8d", 0.1034, 0.3156, 0.9748], ["O", "8d", 0.2348, 0.4091, 0.683], ["O", "8d", 0.2205, 0.4015, 0.3431], ["O", "8d", 0.2452, 0.4629, 0.0011]], "relaxed_in": "r²SCAN", "starting_structure": "a measured one from the Crystallography Open Database"}, "ground_state": {"method": "r²SCAN", "program": "our DFT code", "energy_above_hull_meV_per_atom": 0, "magnetic_order_without_4f_moments": "none"}, "notes_on_the_results": {"notes": ["The formation energies and levels are from single points in our DFT code with r²SCAN, at the same k-point, on the structures that VASP relaxed: the perfect cell's and the defect's at charges of +1, 0 and −1. The elements' energies are our DFT code's too, as the chemical potentials are. The structures, the spins, the orbitals that decide which states count and the relaxation that follows a capture are VASP's. So are r²SCAN's own gap and band edges above, and the energy by which the perfect crystal traps a carrier, which therefore compares only roughly with the energies here. Our DFT code holds the 4f electrons of Nd in the core too, with an f projector that was set by agreement with VASP.", "The level (+1/−1) takes more than one electron at once (negative U), and there the charge 0 lies 0.11 eV higher.", "At a charge of −1, it has 4 O at 1.80 to 1.96 Å, where Mo had 4 O at 1.72 to 1.84 Å. At a charge of +1, it has 6 O at 1.87 to 2.19 Å, where Mo had 4 O at 1.72 to 1.84 Å, and lies 0.7 Å off the site, and one O atom has moved 1.2 Å off its site, and two O have formed a bond of 1.49 Å.", "At a charge of 0 the defect can capture an electron from the conduction-band bottom, which frees 3.68 eV. The energy that the atoms then give to phonons is too sensitive to the small forces that were left on the initial structure, so it isn't given, and nor is what follows from it. Any error in HSE06's gap passes into these energies. This capture is at the level (0/−1), 1.45 eV above the valence-band top and 3.68 eV below the conduction-band bottom. That isn't among the levels above, since the state at a charge of 0 misses being stable by 0.11 eV where it comes nearest. In that state, with one unpaired electron and 75% of the atoms' spin on two O, it has 4 O at 1.79 to 1.99 Å, where Mo had 4 O at 1.72 to 1.84 Å. Transitions within Nb's own d or f shells weren't calculated. The electron is taken from its band's edge, though by this method it first traps itself in this crystal, by 0.72 eV, which would lower the zero-phonon line by as much.", "At a charge of −1 at least one starting structure didn't settle, or rearranged the whole cell, and is left out. Where Nb has a partly filled d or f shell, its levels are less sure, since r²SCAN misplaces such a shell.", "O₂ is taken as no richer than at 1000 K and 1 bar, and all else is at 0 K. With the Fermi level less than 1.29 eV below the conduction-band bottom its energy is below zero, so it would form until it had pushed the Fermi level back.", "With two or more holes, this defect may have a lower structure than the search found, since two O atoms can then bond, and not every pair was tried. So the values that this is likeliest to change aren't given, and the others are for the structures that were found."]}, "run_times": {"this_property": ["Our DFT code, r²SCAN single point (48 atoms, 12 k-points): 31 s on 4 vCPUs (AMD EPYC).", "Our DFT code, HSE06 single point with band energies (48 atoms, 8 k-points, bands at 1 k-point): 2.8 min on 32 vCPUs (AMD EPYC).", "Our DFT code, r²SCAN single point with band energies (48 atoms, 24 k-points, bands at 4 k-points): 17 s on 16 vCPUs (AMD EPYC).", "Our DFT code, r²SCAN DFPT Γ-point phonons, permittivity and Born charges with their ground state (48 atoms, 12 k-points): 29 min on 16 vCPUs (AMD EPYC).", "pydefect, finite-size charge corrections, 10 runs: 2 to 3 s each on 4 vCPUs, summing to 27 s.", "Our DFT code, r²SCAN single point, 4 runs (96 atoms, 1 k-point): from 12 s (charged cell) to 96 s (spin-polarised) on 16 vCPUs (Intel Xeon), summing to 2.9 min.", "Its runs, timed or not, include those on the perfect crystal, and any on an element, but not those behind its hull of competing phases."]}}